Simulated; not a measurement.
{"formula": "Dy3GaO6", "space_group": "Cmc2_1", "property": "lattice thermal conductivity", "of": {"temperature_K": 300}, "method": {"name": "the phonons' Boltzmann equation with three-phonon, four-phonon and isotope scattering, and wave-like tunnelling between branches, on forces from r²SCAN", "program": "Our DFT code, phono3py 4.13 and FourPhonon 1.3, with our own scripts for the force constants", "known_error": "In our test of r²SCAN near 300 K on 44 crystals that are bonded in three dimensions, it lay typically 13% above single crystals' measured values and 50% above polycrystals', and one in ten was off by a factor of 2."}, "notes": ["The conductivity is a mean over directions, for the perfect lattice as it is at 0 K, whether or not that survives to this temperature.", "The force constants were fitted to the forces in 70 randomly displaced supercells, with Born charges found by perturbation theory in our DFT code with r²SCAN.", "The strongest bonds set the cubic forces' share, which says little of a loosely held atom.", "The carriers' medians are weighted by the heat that each mode carries, and that of the free path needn't be the product of the other two. These medians follow whichever modes still carry the heat, so more scattering can raise them.", "Branches are counted from the lowest at each wavevector.", "The phonons' mesh has 270 wavevectors, and a listed mode's share of the heat is that of all its equivalent wavevectors together. The modes nearest Γ also stand for the longer waves that the mesh misses, so their shares, and those of the lowest frequencies, depend on the mesh.", "Tunnelling between branches is in the conductivity, and is left out of the shares of the heat and of the medians.", "The 4f levels of Dy, which scatter phonons and hold heat in a real crystal, are left out.", "An element's sites are numbered in the order in which the structure lists them.", "Wavevectors q are in the reciprocal axes of the conventional cell.", "Our tests of these vibrations against measurement had no crystal with a partly filled 4f shell in the core.", "The remaining notes are on the crystal's structure and ground state.", "Dy is calculated as trivalent, with its 4f electrons held in the core, so their moment and levels are left out. Its PAW file is pslibrary's, regenerated with an added f projector that was set by agreement with VASP.", "The gap in r²SCAN is usually too narrow, but the 4f levels that are left out, above all Pr's and Tb's, can really lie inside a wide gap, and make the real one narrower still."], "structure": {"cell": {"a": 8.828, "b": 11.065, "c": 5.399}, "sites": [["Dy", "4a", 0, 0.1023, 0], ["Dy", "8b", 0.1929, 0.3948, 0.0479], ["Ga", "4a", 0, 0.3069, 0.5787], ["O", "4a", 0, 0.284, 0.2423], ["O", "4a", 0, 0.4611, 0.7208], ["O", "8b", 0.1603, 0.0163, 0.2748], ["O", "8b", 0.158, 0.2365, 0.7567]], "relaxed_in": "r²SCAN", "starting_structure": "a measured one from the Crystallography Open Database"}, "values": {"conductivity_W_per_m_K": 5.9, "conductivity_by_axis_W_per_m_K": {"a": 5.6, "b": 4.9, "c": 7.3}, "isotopically_pure_conductivity_W_per_m_K": 5.9, "conductivity_in_100_nm_grains_W_per_m_K": 3.5, "conductivity_by_axis_within_one_100_nm_grain_W_per_m_K": {"a": 3.3, "b": 3.0, "c": 4.3}, "frequency_below_which_heat_is_carried_in_100_nm_grains_cm-1": {"50%": 65, "90%": 186}, "percent_of_heat_by_the_lowest_three_branches_in_100_nm_grains": 65, "lattice_thermal_diffusivity_mm2_per_s": 2.4, "isochoric_heat_capacity_MJ_per_m3_K": 2.49, "heat_carriers": {"median_free_path_nm": 71, "median_speed_km_per_s": 2.7, "median_lifetime_ps": 21, "percent_of_heat_capacity_that_carries_half_the_heat": 0.5}, "frequency_below_which_heat_is_carried_cm-1": {"50%": 53, "90%": 138}, "percent_of_heat_by_frequency_cm-1": {"0 to 40": 23, "40 to 60": 39, "60 to 80": 14, "80 to 100": 7, "100 to 120": 3, "120 to 140": 3, "140 to 160": 2, "160 to 180": 1, "180 to 200": 1, "over 200": 5}, "percent_of_heat_by_branch": {"1": 20, "2": 32, "3": 26, "4": 4, "5": 1, "6": 1, "7 to 60": 16}, "modes_that_carry_the_most_heat": [{"branch": 3, "at": "q = (0, 0, 1/9)", "equivalent_wavevectors": 2, "frequency_cm-1": 42, "speed_km_per_s": 6.0, "lifetime_ps": 62, "percent_of_heat": 6.7}, {"branch": 3, "at": "q = (1/5, 0, 0)", "equivalent_wavevectors": 2, "frequency_cm-1": 43, "speed_km_per_s": 5.6, "lifetime_ps": 41, "percent_of_heat": 4.5}, {"branch": 2, "at": "q = (1/5, 0, 1/9)", "equivalent_wavevectors": 4, "frequency_cm-1": 34, "speed_km_per_s": 3.2, "lifetime_ps": 71, "percent_of_heat": 4.4}, {"branch": 2, "at": "q = (1/5, 1/3, 0)", "equivalent_wavevectors": 4, "frequency_cm-1": 39, "speed_km_per_s": 3.1, "lifetime_ps": 54, "percent_of_heat": 3.8}, {"branch": 3, "at": "q = (1/5, 0, 1/9)", "equivalent_wavevectors": 4, "frequency_cm-1": 55, "speed_km_per_s": 5.1, "lifetime_ps": 22, "percent_of_heat": 3.3}, {"branch": 1, "at": "q = (1/5, 1/3, 1/9)", "equivalent_wavevectors": 8, "frequency_cm-1": 42, "speed_km_per_s": 2.9, "lifetime_ps": 30, "percent_of_heat": 3.2}, {"branch": 3, "at": "q = (0, 1/3, 0)", "equivalent_wavevectors": 2, "frequency_cm-1": 56, "speed_km_per_s": 5.3, "lifetime_ps": 22, "percent_of_heat": 3.0}, {"branch": 2, "at": "q = (1/5, 1/3, 1/9)", "equivalent_wavevectors": 8, "frequency_cm-1": 44, "speed_km_per_s": 2.8, "lifetime_ps": 28, "percent_of_heat": 2.7}], "heat_capacity_weighted_anharmonic_linewidth_percent_of_frequency": 1.8, "cubic_forces_at_classical_thermal_displacements_percent_of_harmonic": 16, "four_phonon_percent_of_heat_carrying_phonons_scattering": 5, "tunnelling_percent_of_conductivity": 6}, "ground_state": {"method": "r²SCAN", "program": "our DFT code", "energy_above_hull_meV_per_atom": 0, "magnetic_order_without_4f_moments": "none"}, "notes_on_the_results": {"notes": ["The conductivity would be 5% higher without four-phonon scattering, and unchanged in the relaxation-time approximation.", "Our own correction for the longest sound waves, which phono3py's mesh samples poorly, gives 17% of the conductivity.", "The grains' walls are taken to scatter every phonon. The conductivity in grains includes 0.34 W/(m K) of tunnelling, which was calculated again with the walls' scattering added to the modes' widths. The values by axis within one grain include tunnelling.", "Tunnelling isn't calculated again for the mean values without four-phonon scattering and with one isotope of each element, but is held at 0.34 W/(m K).", "By the fitted force constants, the lowest optical mode at Γ is 75 cm⁻¹, with 81% of its kinetic energy on Dy (64% on Dy2 and 17% on Dy1) and 13% on Ga; and the lowest mode of the waves that double the cell, at q = (1/2, 1/2, 0), is 59 cm⁻¹, with 84% of its kinetic energy on Dy (44% on Dy2 and 40% on Dy1). A mode can be low because its atoms are heavy, so these shares needn't show which atom is held most loosely.", "A separate calculation of its harmonic spectrum, by frozen waves, found no imaginary mode at its own wavevectors."]}, "run_times": {"this_property": ["Drawing of randomly displaced supercells: 3 s on 4 vCPUs (AMD EPYC).", "Our DFT code, r²SCAN single point, 69 runs: from 9 s (60 atoms, 4 k-points) to 2.1 min (100 atoms, 2×2×2 k-mesh) on 4 vCPUs, summing to 41 min.", "Our DFT code, r²SCAN single point, 5 runs: from 11 s (100 atoms, 4 k-points) to 37 s (80 atoms, 2×2×2 k-mesh) on 16 vCPUs, summing to 87 s.", "Our DFT code, r²SCAN DFPT permittivity and Born charges with their ground state (20 atoms, 48 k-points, 96-point k-mesh for the field's response in a reduced basis): 17 min on 4 vCPUs (AMD EPYC 7R43).", "phono3py and FourPhonon, phonon Boltzmann transport with three-phonon scattering and randomly sampled four-phonon processes, after a fit of force constants to given forces (20 atoms, 270 three-phonon q-points): 5.8 min on 16 vCPUs (AMD EPYC).", "Together these used 5.8 vCPU-hours."]}}